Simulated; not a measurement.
{"formula": "Ru3Al2B2", "space_group": "Cmmm", "property": "shifts of the vibrations at Γ with pressure", "method": {"name": "harmonic modes at Γ, from force constants by perturbation theory in r²SCAN, in cells with 2% less and more volume, with the shape and atoms relaxed", "program": "The DFT code, with our own scripts for the modes and their slopes", "known_error": "In our only test on a metal, Sb, the slope was nearly twice the measured one, while in 14 insulators without moments, half of 62 measured slopes, all under 10 cm⁻¹ per GPa, were met within 0.4."}, "notes": ["A Grüneisen parameter is −d ln ν/d ln V, and a slope is that times the frequency over the bulk modulus, both at zero pressure and 0 K.", "In our tests, two codes' Grüneisen parameters differed by up to 0.15 for lines above 170 cm⁻¹, and mostly by up to 0.4 for those from 90 to 150, and none under 90 was compared. For a line near 90 cm⁻¹ that pressure softens fast, they were −5.9 and −4.4.", "In our tests on 20 non-magnetic metals in r²SCAN, 1.5 times the k-points along each axis changed the highest line's Grüneisen parameter by 3% or less in 18, and by 10 and 14% in the other two.", "The k-points can move a metal's low modes far: in our tests a denser mesh raised one by half in one metal, and made a large imaginary one real in another."], "caution": "Some of these results are doubtful; see the notes after them.", "values": {"highest_mode_slope_cm-1_per_GPa": 4.3, "highest_mode_gruneisen_parameter": 1.34, "least_gruneisen_parameter_of_modes_from_50_cm-1": 1.34, "modes": [{"frequency_cm-1": 79, "symmetry": "B1g", "allowed_in": "Raman", "gruneisen_parameter": 5.8, "slope_cm-1_per_GPa": 1.8, "kinetic_energy_and_motion": "Ru 98%"}, {"frequency_cm-1": 92, "symmetry": "B3g", "allowed_in": "Raman", "gruneisen_parameter": 4.8, "slope_cm-1_per_GPa": 1.8, "kinetic_energy_and_motion": "Ru 99%"}, {"frequency_cm-1": 107, "symmetry": "B1u", "allowed_in": "infrared", "gruneisen_parameter": 2.9, "slope_cm-1_per_GPa": 1.2, "kinetic_energy_and_motion": "Ru 85%"}, {"frequency_cm-1": 117, "symmetry": "B3u", "allowed_in": "infrared", "gruneisen_parameter": 2.6, "slope_cm-1_per_GPa": 1.2, "kinetic_energy_and_motion": "Ru 87%"}, {"frequency_cm-1": 189, "symmetry": "B2u", "allowed_in": "infrared", "gruneisen_parameter": 2.45, "slope_cm-1_per_GPa": 1.9, "kinetic_energy_and_motion": "Ru 93%"}, {"frequency_cm-1": 205, "symmetry": "Ag", "allowed_in": "Raman", "gruneisen_parameter": 1.92, "slope_cm-1_per_GPa": 1.6, "kinetic_energy_and_motion": "Ru 98%"}, {"frequency_cm-1": 278, "symmetry": "B3g", "allowed_in": "Raman", "gruneisen_parameter": 1.9, "slope_cm-1_per_GPa": 2.1, "kinetic_energy_and_motion": "Al 99%"}, {"frequency_cm-1": 297, "symmetry": "B1g", "allowed_in": "Raman", "gruneisen_parameter": 1.94, "slope_cm-1_per_GPa": 2.3, "kinetic_energy_and_motion": "Al 98%"}, {"frequency_cm-1": 310, "symmetry": "B1u", "allowed_in": "infrared", "gruneisen_parameter": 1.99, "slope_cm-1_per_GPa": 2.5, "kinetic_energy_and_motion": "Al 71%, Ru 28%"}, {"frequency_cm-1": 324, "symmetry": "B3u", "allowed_in": "infrared", "gruneisen_parameter": 1.99, "slope_cm-1_per_GPa": 2.6, "kinetic_energy_and_motion": "Al 75%, Ru 25%"}, {"frequency_cm-1": 326, "symmetry": "B2u", "allowed_in": "infrared", "gruneisen_parameter": 2.09, "slope_cm-1_per_GPa": 2.7, "kinetic_energy_and_motion": "Al 75%, Ru 21%"}, {"frequency_cm-1": 405, "symmetry": "B1u", "allowed_in": "infrared", "gruneisen_parameter": 2.32, "slope_cm-1_per_GPa": 3.8, "kinetic_energy_and_motion": "B 91%"}, {"frequency_cm-1": 406, "symmetry": "Ag", "allowed_in": "Raman", "gruneisen_parameter": 1.38, "slope_cm-1_per_GPa": 2.2, "kinetic_energy_and_motion": "Al 97%"}, {"frequency_cm-1": 432, "symmetry": "B3g", "allowed_in": "Raman", "gruneisen_parameter": 1.75, "slope_cm-1_per_GPa": 3.0, "kinetic_energy_and_motion": "B 99%"}, {"frequency_cm-1": 435, "symmetry": "B3u", "allowed_in": "infrared", "gruneisen_parameter": 1.87, "slope_cm-1_per_GPa": 3.2, "kinetic_energy_and_motion": "B 91%"}, {"frequency_cm-1": 527, "symmetry": "B2u", "allowed_in": "infrared", "gruneisen_parameter": 1.53, "slope_cm-1_per_GPa": 3.2, "kinetic_energy_and_motion": "B 87%"}, {"frequency_cm-1": 595, "symmetry": "Ag", "allowed_in": "Raman", "gruneisen_parameter": 1.54, "slope_cm-1_per_GPa": 3.6, "kinetic_energy_and_motion": "B 98%; stretches B–B"}, {"frequency_cm-1": 799, "symmetry": "B1g", "allowed_in": "Raman", "gruneisen_parameter": 1.34, "slope_cm-1_per_GPa": 4.3, "kinetic_energy_and_motion": "B 99%; stretches B–B"}], "bulk_modulus_GPa": 251, "percent_change_of_axes_for_1_percent_of_volume": {"a": 0.32, "b": 0.38, "c": 0.3}}, "structure": {"cell": {"a": 3.022, "b": 17.645, "c": 2.921}, "sites": [["Ru", "2a", 0, 0, 0], ["Ru", "4i", 0, 0.1749, 0], ["Al", "4j", 0, 0.4211, 0.5], ["B", "4j", 0, 0.2779, 0.5]], "relaxed_in": "r²SCAN", "starting_structure": "a calculated one from the Materials Project"}, "ground_state": {"method": "r²SCAN", "program": "dft", "energy_above_hull_meV_per_atom": 81, "magnetic_order": "none"}, "notes_on_the_results": {"notes": ["If it's really a metal, free electrons largely hide the infrared lines.", "A separate calculation of its harmonic spectrum, by frozen waves, found no imaginary mode at its own wavevectors."]}, "run_times": {"this_property": ["r²SCAN relaxation in a fixed cell, 8 runs (7 atoms, 1,152 k-points): from 9 s (1 step) to 16 s (4 steps) on 16 vCPUs (AMD EPYC), summing to 1.8 min.", "r²SCAN DFPT Γ-point phonons with their ground state, 3 runs (7 atoms, 1,152 k-points): 7.7 to 8.8 min each on 16 vCPUs (AMD EPYC), summing to 25 min.", "Together these used 7.1 vCPU-hours."]}}